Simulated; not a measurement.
{"film": "amorphous In–Ga oxide (In:Ga = 1:1)", "defect": "an oxygen vacancy", "method": "Plane-wave PAW DFT in VASP 6.6.1, with the potentials In_d, Ga_d_GW, Zn, O and H, at 450 eV, in a periodic amorphous cell of about 72 metal atoms, made self-consistent at the one k-point (¼, ¼, ¼). Each run begins with a rough one in PBEsol, which in a charged cell gives a BRMIX warning, as it starts from neutral atoms. Every run is a single point at a structure that r²SCAN relaxed in our DFT code, in a cell that a learned potential had quenched. A defect's structure is a minimum from a search about one site. It needn't be the lowest there, nor its charge the stable one. The cell has one defect for about 100 O, and a uniform background cancels any charge. Its O are matched to the perfect film's by the least movement, which also names any vacant site, and a distance from the defect is from the nearest of that site and its H. The O K edge is the absorption of X-rays by one O's 1s electron, in the dipole approximation, as the mean of three polarisations. The cell is made self-consistent, without spin, with a whole 1s electron or half of one taken from that O and from the cell, in the meta-GGA r²SCAN or LAK. With that density held, the empty levels are found at four special k-points. A line's energy is its level, plus the cost in total energy of the whole hole in the same functional, plus one constant for each method, which puts crystalline ZnO's highest peak at 537.6 eV, the median of seven published spectra, which span 1.1 eV. Lines are Gaussians, 1 eV wide at half height, and there are no vibrations or excitations of a second electron. Everything is for 528 to 548 eV. The edge is where the cross-section first reaches 0.25 Mb, the mean energy is weighted by it, and a peak is a maximum that stands out by 3% of the highest. An initial-state shift is the depth of r²SCAN's 1s level with no hole, less the mean in the perfect cell. For that, the levels of the half of the atoms that lie furthest from the defect are aligned with the perfect cell's. The O is the hydroxyl's, or at a vacancy the one within 4 Å whose level the vacancy changes most, up or down. It's compared with the O at the same site of the perfect film. A film's spectrum would be the mean over all its O. The initial-state shifts aren't corrected for the charged defect's periodic images or background. In, Ga and Zn count as bonded to O within 2.65, 2.35 and 2.5 Å, and to H within 2.45, 2.2 and 2.25, and H to O within 1.3.", "film's_making": "The film is modelled by 8 cubic, periodic and stoichiometric cells of 180 atoms, with no surface and no hydrogen of their own. A learned potential cooled each from a melt, at 10 K/ps from 1,900 to 700 K, at no pressure. r²SCAN relaxed the cells to zero pressure, though a cube keeps a shear stress of about 1 GPa, and aged them: it put a vacancy (neutral, and +2) or a proton at each O, or a hydride beside each metal atom, relaxed, undid that and relaxed again, and kept any form that was over 0.04 eV lower with no O–O or metal–metal bond. A wider search can still find lower ones. A sputtered or ALD film isn't made so, and its structure may differ.", "known_errors": "At three sites in r²SCAN with a whole hole, a 3×3×3 mesh in place of the four k-points changed the cross-section by 1% on average, and moved the edge and peaks by at most 0.1 eV, though a faint peak can come or go. No larger cell was tried, and no second code has repeated a spectrum.", "lab_check": "Six measured peaks of crystalline β-Ga₂O₃, In₂O₃ and Mg(OH)₂ were compared with our nearest ones. On the scale that we had fixed beforehand, from the highest peaks of ZnO and MgO, r²SCAN's with a whole hole were 1.0 eV off on average, or 30% of the peaks' spacing, which misses our bar of 15%. That matched different peaks of MgO, so after seeing the spectra we set the scale here on ZnO alone. On it the miss is 0.5 eV (15%) with a whole hole in either functional, which is no fresh test. Half a hole does as well on the oxides, but gives no separate first peak in the hydroxide. The heights weren't checked, and we found no measured spectrum of a film like these or of a defect.", "series": "O K edges: oxygen vacancies in amorphous In–Ga oxide (In:Ga = 1:1)", "cell": {"name": "cell 1, site 163, from a later search", "atoms_with_no_defect": "In36 Ga36 O108", "side_Å": 13.14, "film's_density_g/cm³": 6.02}, "charge": "+2", "metals_about_the_vacant_site_in_the_perfect_film": "InGa2", "atoms_within_4_Å_of_the_defect_or_described_below,_by_their_numbers_in_this_cell,_xyz_in_Å": "the vacant site: 0.00 0.00 0.00; O 132: -0.26 1.43 -0.37; O 109: 0.08 -0.48 1.44; Ga 48: 1.04 1.06 0.92; Ga 53: -1.64 -0.18 0.70; In 27: -0.26 -0.08 -2.04; O 89: -2.08 -0.44 -1.12; O 94: 2.75 0.74 0.40; Ga 46: 0.77 -2.19 1.81; O 126: 0.20 -2.20 -1.99; O 99: 1.70 0.33 -2.42; O 110: -2.26 1.42 1.44; Ga 67: -1.76 2.64 0.01; O 96: -0.61 -3.09 1.07; O 165: 0.99 2.16 2.37; O 166: -2.92 -1.50 0.97; O 100: 2.51 -2.36 1.23; In 12: 3.46 -0.18 -1.41; O 88: -1.12 1.06 -3.61; In 14: -0.49 -3.81 -0.83; Ga 39: -3.51 -1.69 -0.81", "about_this_form": ["A wider search in r²SCAN has since found a lower form at this site and charge.", "The film doesn't go back once this defect is undone, so its changes include a lasting rearrangement."], "O": "atom 100", "is": "the most changed O within 4 Å", "neighbours_(and_how_many_O_each_metal_has)": "Ga at 1.84 Å (4 O), In at 2.08 Å (5 O), In at 2.14 Å (5 O)", "from_the_defect_Å": 3.66, "in_the_perfect_film": "Ga at 1.89 Å (5 O), In at 2.02 Å (6 O), In at 2.19 Å (5 O)", "moved_from_there_Å": 0.28, "initial-state_shift_in_r²SCAN_eV": 0.22, "of_which_the_change_from_the_perfect_film_eV": 0.75, "absorption_in_the_perfect_film": {"cross-section_in_Mb_at_every_0.5_eV_from_528_eV": {"r²SCAN, whole hole": "0.00 0.00 0.00 0.00 0.01 0.04 0.11 0.29 0.55 0.83 0.98 0.93 0.76 0.61 0.55 0.53 0.55 0.56 0.55 0.55 0.54 0.56 0.58 0.59 0.62 0.62 0.56 0.55 0.60 0.65 0.59 0.45 0.39 0.38 0.35 0.34 0.35 0.36 0.36 0.36 0.37", "r²SCAN, half a hole": "0.00 0.00 0.00 0.01 0.03 0.07 0.17 0.29 0.48 0.78 0.97 0.96 0.97 0.84 0.67 0.60 0.59 0.59 0.61 0.62 0.64 0.67 0.67 0.70 0.73 0.71 0.65 0.66 0.77 0.82 0.68 0.56 0.51 0.47 0.43 0.42 0.41 0.39 0.40 0.42 0.41", "LAK, whole hole": "0.00 0.00 0.00 0.00 0.01 0.04 0.12 0.31 0.57 0.86 1.01 0.94 0.73 0.60 0.54 0.51 0.54 0.54 0.52 0.50 0.50 0.53 0.54 0.53 0.56 0.58 0.55 0.54 0.58 0.64 0.59 0.45 0.39 0.37 0.34 0.34 0.36 0.36 0.36 0.36 0.37"}, "peaks_in_eV_(and_Mb)": {"r²SCAN, whole hole": "533.1 (0.98), 540.2 (0.63), 542.5 (0.65)", "r²SCAN, half a hole": "533.8 (0.98), 540.0 (0.73), 542.4 (0.82)", "LAK, whole hole": "533.0 (1.02), 536.2 (0.55), 540.4 (0.58), 542.5 (0.64)"}, "edge_eV": {"r²SCAN, whole hole": 531.41, "r²SCAN, half a hole": 531.34, "LAK, whole hole": 531.37}, "mean_energy_eV": {"r²SCAN, whole hole": 538.67, "r²SCAN, half a hole": 538.85, "LAK, whole hole": 538.63}}, "absorption_with_the_defect": {"cross-section_in_Mb_at_every_0.5_eV_from_528_eV": {"r²SCAN, whole hole": "0.00 0.00 0.00 0.00 0.00 0.00 0.02 0.08 0.24 0.57 0.92 1.09 1.00 0.93 0.81 0.74 0.80 0.76 0.66 0.59 0.57 0.55 0.53 0.55 0.57 0.54 0.51 0.51 0.48 0.45 0.43 0.42 0.42 0.39 0.33 0.33 0.34 0.31 0.30 0.30 0.30", "r²SCAN, half a hole": "0.00 0.00 0.00 0.00 0.00 0.02 0.05 0.12 0.28 0.48 0.81 1.00 0.90 0.89 0.90 0.95 1.03 0.93 0.79 0.76 0.73 0.69 0.67 0.70 0.70 0.68 0.68 0.65 0.57 0.54 0.55 0.56 0.52 0.43 0.40 0.41 0.38 0.35 0.34 0.34 0.34", "LAK, whole hole": "0.00 0.00 0.00 0.00 0.00 0.01 0.03 0.09 0.26 0.60 0.94 1.08 0.98 0.92 0.83 0.75 0.76 0.73 0.63 0.55 0.54 0.52 0.50 0.51 0.52 0.49 0.49 0.49 0.48 0.46 0.43 0.41 0.41 0.38 0.33 0.32 0.33 0.31 0.30 0.30 0.30"}, "peaks_in_eV_(and_Mb)": {"r²SCAN, whole hole": "533.5 (1.09), 536.1 (0.80), 539.9 (0.57)", "r²SCAN, half a hole": "533.5 (1.00), 536.0 (1.03), 539.8 (0.71)", "LAK, whole hole": "533.5 (1.08)"}, "edge_eV": {"r²SCAN, whole hole": 532.02, "r²SCAN, half a hole": 531.93, "LAK, whole hole": 531.97}, "mean_energy_eV": {"r²SCAN, whole hole": 538.45, "r²SCAN, half a hole": 538.73, "LAK, whole hole": 538.4}}, "change_from_the_perfect_film_eV": {"edge": {"r²SCAN, whole hole": 0.61, "r²SCAN, half a hole": 0.59, "LAK, whole hole": 0.61}, "mean energy": {"r²SCAN, whole hole": -0.22, "r²SCAN, half a hole": -0.12, "LAK, whole hole": -0.23}}, "run_times": ["r²SCAN ground state, with core levels and field gradients, in VASP, 2 runs (179 to 180 atoms): 625 to 832 s each on 16 vCPUs (AMD EPYC).", "r²SCAN single point with a core hole, and its absorption at that density, in VASP, 2 runs (179 to 180 atoms): 2,109 to 2,238 s each on 16 vCPUs (AMD EPYC, Intel Xeon).", "r²SCAN single point with half a core hole, and its absorption at that density, in VASP, 2 runs (179 to 180 atoms): 2,497 to 3,057 s each on 16 vCPUs (AMD EPYC).", "LAK single point with a core hole, and its absorption at that density, in VASP, 2 runs (179 to 180 atoms): 2,129 to 3,097 s each on 16 vCPUs (AMD EPYC, Intel Xeon).", "LAK ground state, with core levels and field gradients, in VASP, 2 runs (179 to 180 atoms): 712 to 1,675 s each on 16 vCPUs (AMD EPYC)."]}